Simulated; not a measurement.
{"step": "CF3CO* → CF2CO* + F*", "face": "Rh(211)", "about": "Part of a network of reactions for the thermal atomic layer deposition of Rh on itself. The slab was cut from the crystal at rev-vdW-DF2's lattice (a = 3.811 Å), and is 8.4 Å thick, with its lowest 50% of atoms held. It has (111) terraces three atoms wide, between (100) steps. In rev-vdW-DF2's tests of this slab with Cl, CO and an adatom, a finer k-mesh than the energies' moved an energy of adsorption by up to 0.02 eV (1.3%), a wider cell (where the site was the same) by 0.006 eV (0.4%), and more held layers by 0.03 eV (1.7%), where the percentages are of those energies' mean size. The clean slab has no moment in rev-vdW-DF2, but r²SCAN+rVV10 has a magnetic state that is 2 meV an atom lower, which isn't used.", "method": "Plane-wave PAW DFT in our DFT code. rev-vdW-DF2 made the structures and vibrations, from starts that learned potentials proposed, and r²SCAN+rVV10, optB88-vdW and RPBE are single points on those structures. optB88-vdW is close kin to rev-vdW-DF2, so their agreement shows little, and RPBE has no dispersion, so it binds large fragments too weakly. A star marks what is adsorbed. Each fragment is alone in its cell on a clean face, where a film that grows is crowded and rough. Energies are electronic, with no zero-point energy unless they say so. The slab is Rh72, with its lowest 36 atoms held, in a cell of 1.07 nm² by 25 Å, with a dipole correction. Its k-mesh is 2×2 shifted for structures and 3×3 for energies, which are extrapolated from a Gaussian smearing of 0.2 eV. Each energy had a search for lower electronic states. rev-vdW-DF2's also tested for a magnet, and the other methods have spin only where it found one. Wavenumbers are with the slab held still, so by the reduced mass the stretch of a bond to one of its atoms is too low, by up to about half where that atom is much the lighter. Reactants and products are each at their lowest found, and apart, from runs that aren't among those timed here. Atoms count as bonded within 1.22 times the sum of their covalent radii plus 0.1 Å, and hollows of different stacking aren't told apart.", "search": "The learned potential PET-MAD began 18 scans and 40 guesses with the bonds half made, and refined the lowest, which it also tried at 24 other places. Another learned potential climbed from 32 copies of the lowest tops. DFT tried 4 of the lowest paths, and a lower one may exist. Moves between sites and conformers are taken to be faster than the step. One calculator jumped between all these structures, which is the likely cause of any warning on its trajectory's energy.", "known_errors": ["Against 15 barriers of small molecules on Ru, Rh, Ir and NiAl, derived from measurements (three are those of functionals that match molecular beams, one of them RPBE), the mean absolute error was 0.41 eV (46% of the mean size) in rev-vdW-DF2, 0.50 (55%) in r²SCAN+rVV10, 0.35 (39%) in optB88-vdW and 0.16 (18%) in RPBE. On average rev-vdW-DF2 put the 7 from the gas 0.56 eV (77%) too low, the 5 splittings on the surface 0.29 eV (31%) too low and the 3 recombinations 0.28 eV (22%) too high. In rev-vdW-DF2, 29 differences between them of over 0.2 eV (0.87 on average) were 58% off, and 86% had the right sign. So rev-vdW-DF2 missed our pass mark (0.2 eV and 25%, with differences under 50% off and 85% right in sign). RPBE met it. Trends between faces are barely tested. No measured case had a halogen, a precursor or a large ligand, or was on Mo or a silicide.", "A random 162 steps were searched again on PET-MAD alone, about three times as hard and from another seed. In rev-vdW-DF2 its top was over 0.1 eV lower (about 14% of a typical barrier) in 24, and that much higher in 11. Only 10 of the lower ones were converged saddles that lead to the products, and those were at most 0.5 eV lower.", "As a test of the program alone, VASP made r²SCAN+rVV10 single points on the same structures for 1099 steps of smaller fragments without spin. Its barriers differed from our DFT code's by a mean 0.004 eV (0.6% of their mean size), and by at most 0.03."], "outcome": "The top is a saddle that was converged on DFT's forces, with a negative curvature along its mode. DFT relaxations from its two sides gave the structures before and after it. Those could stop at 0.05 eV/Å, so either may be a shelf and no true minimum.", "top_above_the_reactants_eV": {"rev-vdW-DF2": 0.9, "r²SCAN+rVV10": 0.86, "optB88-vdW": 0.88, "RPBE": 1.29, "range": "0.43 eV, 44% of their mean size (0.04 eV without RPBE)"}, "reaction_energy_eV": {"rev-vdW-DF2": -0.71, "r²SCAN+rVV10": -0.89, "optB88-vdW": -0.69, "RPBE": -0.32, "range": "0.57 eV, 87% of their mean size (0.20 eV without RPBE)", "signs": "agree"}, "rates": {"about": "By transition-state theory, at kT/h over the highest in free energy of the top and the two sides, with no tunnelling, diffusion or count of equivalent paths. Where two fragments meet, a constant is per site, and is to be multiplied by both coverages. The adsorbate's atoms vibrate harmonically on a rigid slab, with imaginary modes and those under 50 cm⁻¹ raised to that, which understates the entropy of what is loosely bound.", "°C": [200, 300, 400], "forward": {"rev-vdW-DF2_zero_point_change_to_the_top_eV": -0.05, "rev-vdW-DF2_prefactor_over_the_top_at_300_°C_per_s": "1.9e+12", "log10_rate_constant_per_s": {"rev-vdW-DF2": [3.2, 4.8, 6.0], "r²SCAN+rVV10": [3.5, 5.1, 6.2], "optB88-vdW": [3.3, 4.9, 6.1], "RPBE": [-1.0, 1.3, 3.0], "range": [4.5, 3.8, 3.2], "range_without_RPBE": [0.3, 0.3, 0.2]}}, "backward": {"rev-vdW-DF2_zero_point_change_to_the_top_eV": 0.01, "rev-vdW-DF2_prefactor_over_the_top_at_300_°C_per_s": "7.0e+12", "log10_rate_constant_per_s": {"rev-vdW-DF2": [-4.4, -1.4, 0.7], "r²SCAN+rVV10": [-6.0, -2.7, -0.4], "optB88-vdW": [-4.0, -1.1, 1.0], "RPBE": [-4.5, -1.4, 0.7], "range": [2.0, 1.6, 1.4], "range_without_RPBE": [2.0, 1.6, 1.4]}}}, "in_rev-vdW-DF2": {"apart": {"CF3CO*": "O to 1 Rh; C to 2 Rh", "F*": "F to 2 Rh", "CF2CO*": "O to 2 Rh; C to 3 Rh; C to 1 Rh"}, "along_the_path": {"before": {"eV_against_the_top_on_the_structures_mesh": -0.63, "parting_C3–F6_Å": 1.37, "bonded": "O to 2 Rh; C to 2 Rh"}, "top": {"eV_against_the_top_on_the_structures_mesh": 0.0, "parting_C3–F6_Å": 2.02, "bonded": "O to 2 Rh; C to 2 Rh; F to 1 Rh"}, "after": {"eV_against_the_top_on_the_structures_mesh": -1.35, "parting_C3–F6_Å": 4.53, "bonded": "O to 2 Rh; C to 3 Rh; C to 1 Rh; F to 2 Rh"}}, "at_the_top": {"bonds_to_the_slab_Å": {"O1–Rh(s)": [2.11, 2.2], "C2–Rh(s)": [2.09, 2.1], "F6–Rh(s)": [2.04]}, "own_bonds_Å": {"O1–C2": 1.36, "C2–C3": 1.43, "C3–F4": 1.3, "C3–F5": 1.3}, "bader_charge_e": -0.95, "bader_charges_e": {"O1": -0.95, "C2": 0.42, "C3": 1.42, "F4": -0.61, "F5": -0.64, "F6": -0.59}, "work_function_eV": {"clean": 5.15, "with_it": 5.3}, "d_band_centre_of_the_bonded_atoms_when_clean_eV": -1.76, "largest_move_of_a_slab_atom_Å": 0.15, "wavenumbers_cm-1": "261i 74 83 104 186 202 250 271 322 398 467 518 546 637 898 1025 1284 1330", "structure_Å": "O1 0.00 0.00 0.62; C2 1.33 -0.27 0.51; C3 1.90 -0.64 1.77; F4 1.37 -0.23 2.89; F5 3.14 -1.00 1.93; F6 1.10 -2.49 1.90; Rh(s) -0.21 0.48 -1.42; Rh(s) -1.62 -1.36 0.02; Rh(s) 1.89 -1.29 -1.23; Rh(s) 2.28 1.24 -0.61; Rh(s) 0.47 -3.12 0.06"}}, "run_times": ["a search for a fragment's poses with the learned potential PET-MAD (78 atoms): 486 s on 16 vCPUs (AMD EPYC).", "a search for a step's saddles with the learned potential PET-MAD (78 atoms): 831 s on 16 vCPUs (AMD EPYC).", "rev-vdW-DF2 search for a saddle and its ends in our DFT code, with the learned potential PET-MAD choosing the steps, 2 runs (78 atoms): 808 to 1,388 s each on 16 vCPUs (Intel Xeon).", "rev-vdW-DF2 relaxation of a slab in our DFT code (72 atoms): 34 s on 16 vCPUs (AMD EPYC).", "rev-vdW-DF2 single point on a slab in our DFT code, with a search for lower electronic states, 3 runs (72 to 78 atoms): 25 to 380 s each on 16 vCPUs (AMD EPYC).", "r²SCAN+rVV10 single point on a slab in our DFT code, with a search for lower electronic states, 2 runs (72 to 78 atoms): 122 to 229 s each on 16 vCPUs (AMD EPYC).", "optB88-vdW single point on a slab in our DFT code, with a search for lower electronic states, 2 runs (72 to 78 atoms): 38 to 70 s each on 16 vCPUs (AMD EPYC).", "RPBE single point on a slab in our DFT code, with a search for lower electronic states, 2 runs (72 to 78 atoms): 29 to 50 s each on 16 vCPUs (AMD EPYC).", "searches for saddles and their ends with a learned potential, and not DFT (78 atoms): 30 s on one shared H100.", "rev-vdW-DF2 force constants of an adsorbate by finite differences in our DFT code (78 atoms): 687 s on 16 vCPUs (AMD EPYC)."]}